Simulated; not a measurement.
{"formula": "MgZrRh2", "space_group": "P4/mmm", "property": "relaxed structure and formation energy", "method": {"name": "r²SCAN", "program": "dft", "known_error": "On alloys and other crystals with few anions or none in our tests, it missed measured formation enthalpies by 0.05 eV per atom and volumes by 1.5% on average. Its competing phases and elements may have used any of our builds. Put on one zero, their energies agreed within 0.13 meV per atom in nine of ten, but about one magnetic run in fifty ended in another state."}, "notes": ["A learned potential took the relaxation's first steps, and DFT finished it. No distortion of lower symmetry was looked for, except any that an order of spins or orbitals brings, so the crystal may be unstable against one.", "The hull is built from a list of measured and predicted phases of these elements, in the same method. Most of those were relaxed by a learned potential and then loosely by DFT, which in a few left the potential's cell as it was.", "In our tests the cohesive energies of 22 transition metals missed by 0.4 eV per atom on average, and a compound carries its elements' errors in proportion.", "The states at the Fermi level are averaged over about 0.1 eV.", "The formation energy is relative to hcp Mg, ω-Zr (lower in r²SCAN than its usual form) and fcc Rh."], "structure": {"cell": {"a": 3.239, "c": 6.224}, "sites": [["Mg", "1a", 0, 0, 0], ["Zr", "1b", 0, 0, 0.5], ["Rh", "2h", 0.5, 0.5, 0.2514]], "relaxed_in": "r²SCAN", "before_relaxation": {"source": "a calculated one from the Open Quantum Materials Database", "space_group": "P4/mmm", "cell": {"a": 3.26, "c": 6.232}, "sites": [["Mg", "1a", 0, 0, 0], ["Zr", "1b", 0, 0, 0.5], ["Rh", "2h", 0.5, 0.5, 0.2501]]}}, "values": {"formation_energy_eV_per_atom": -0.82, "energy_above_hull_meV_per_atom": 29, "cohesive_energy_eV_per_atom": 5.39, "band_gap_eV": 0.0, "states_at_fermi_level_per_eV_per_atom": 0.3, "unenhanced_sommerfeld_coefficient_mJ_per_K2_per_mol_of_atoms": 0.7, "density_g_per_cm3": 8.17, "volume_Å3_per_atom": 16.33, "magnetic_order": "none", "dimensions_of_bonding": 3, "is_polar": false, "nearest_neighbours_Å": {"Zr–Rh": 2.76, "Mg–Rh": 2.77}, "neighbours": {"Mg": "8 Rh at 2.77 Å, 2 Zr at 3.11 Å and 4 Mg at 3.24 Å", "Zr": "8 Rh at 2.76 Å, 2 Mg at 3.11 Å and 4 Zr at 3.24 Å", "Rh": "4 Zr at 2.76 Å, 4 Mg at 2.77 Å and 6 Rh (1 at 3.09, 1 at 3.13 and 4 at 3.24 Å)"}, "lowest_mixture_of_other_formulas": [{"formula": "Mg2ZrRh3", "space_group": "P-3m1", "share_of_atoms": 0.75, "formation_energy_eV_per_atom": -0.762, "structure_is_by_analogy": true}, {"formula": "ZrRh", "space_group": "Pnma", "share_of_atoms": 0.25, "formation_energy_eV_per_atom": -0.871, "structure_is_from": "the Materials Project"}], "energy_above_that_mixture_meV_per_atom": -31}, "notes_on_the_results": {"notes": ["The crystal lies 29 meV per atom above another structure of this formula, one from the Materials Project in space group Fm-3m. That structure has a formation energy of −0.850 eV per atom and 16.1 Å³ per atom, and is listed with 4 atoms in its primitive cell. On its own mesh of k-points, that structure's gap is zero in r²SCAN.", "No lower state came from starting with parallel spins.", "It has no gap, as the valence and conduction bands overlap, by at least 0.53 eV."]}, "run_times": {"relaxation_and_ground_state": ["The learned potential PET-MAD, first guess at the structure, which DFT may not use (4 atoms): 26 s on 4 vCPUs (AMD EPYC).", "r²SCAN single point, 4 runs (4 atoms): from 6 s (486 k-points, light settings) to 12 s (128 k-points, spin-polarised) on 4 vCPUs (Intel Xeon), summing to 36 s.", "r²SCAN relaxation (4 atoms, 576 k-points, 4 steps): 16 s on 4 vCPUs (Intel Xeon).", "r²SCAN relaxation (4 atoms, 3,150 k-points, 5 steps): 14 s on 16 vCPUs (Intel Xeon).", "r²SCAN single point with band energies, 3 runs (4 atoms, 648 k-points): from 8 s (bands at 41 k-points) to 12 s (bands at 306 k-points) on 4 vCPUs (Intel Xeon), summing to 28 s.", "r²SCAN single point with band energies (4 atoms, 648 k-points, bands at 933 k-points): 7 s on 16 vCPUs (Intel Xeon).", "Together these used 13 vCPU-minutes."]}}